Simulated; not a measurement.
{"formula": "MgV8O20", "space_group": "Pm", "property": "relaxed structure and formation energy", "method": {"name": "r²SCAN+U+rVV10 (U = 1 eV on V)", "program": "dft", "known_error": "On oxides and halides with a U in our tests, it missed measured formation enthalpies by 0.03 eV per atom and volumes by 2% on average. Its competing phases and elements may have used any of our builds. Put on one zero, their energies agreed within 0.13 meV per atom in nine of ten, but about one magnetic run in fifty ended in another state."}, "notes": ["A learned potential took the relaxation's first steps, and DFT finished it. No distortion of lower symmetry was looked for, except any that an order of spins or orbitals brings, so the crystal may be unstable against one.", "The hull is built from a list of measured and predicted phases of these elements, in the same method. Most of those were relaxed by a learned potential and then loosely by DFT, which in a few left the potential's cell as it was.", "The energies of the metals with a U, and of O₂, F₂ and Cl₂, each have a shift that is fitted to measured formation enthalpies.", "The states at the Fermi level are averaged over about 0.1 eV.", "A label such as V1 counts that element's sites, in the structure's order.", "The formation energy is relative to hcp Mg, V's fitted energy and O₂'s fitted energy.", "r²SCAN+U+rVV10 can choose the wrong magnetic order, or give one to a crystal that really has none.", "A U can give moments to a compound with one d electron that really has none, as it does the metal SrVO₃, and VO₂, whose ions really pair."], "caution": "Some of these results are doubtful; see the notes after them.", "structure": {"cell": {"a": 9.811, "b": 3.564, "c": 10.162, "beta": 89.81}, "sites": [["Mg", "1a", -0.0003, 0, 0.0032], ["V", "1a", 0.0807, 0, 0.3972], ["V", "1a", 0.272, 0, 0.7559], ["V", "1a", 0.5815, 0, 0.6663], ["V", "1a", 0.7776, 0, 0.2873], ["V", "1b", 0.0189, 0.5, 0.7592], ["V", "1b", 0.2131, 0.5, 0.1915], ["V", "1b", 0.5223, 0.5, 0.2603], ["V", "1b", 0.7178, 0.5, 0.8741], ["O", "1a", 0.0733, 0, 0.8171], ["O", "1a", 0.1445, 0, 0.5403], ["O", "1a", 0.2166, 0, 0.2552], ["O", "1a", 0.3526, 0, 0.8894], ["O", "1a", 0.4058, 0, 0.6348], ["O", "1a", 0.5857, 0, 0.2395], ["O", "1a", 0.6537, 0, 0.5278], ["O", "1a", 0.716, 0, 0.8148], ["O", "1a", 0.872, 0, 0.1551], ["O", "1a", 0.9005, 0, 0.4138], ["O", "1b", 0.0867, 0.5, 0.3418], ["O", "1b", 0.1113, 0.5, 0.0584], ["O", "1b", 0.2198, 0.5, 0.7297], ["O", "1b", 0.3925, 0.5, 0.1448], ["O", "1b", 0.441, 0.5, 0.3945], ["O", "1b", 0.5867, 0.5, 0.7277], ["O", "1b", 0.6436, 0.5, 0.0118], ["O", "1b", 0.7287, 0.5, 0.3062], ["O", "1b", 0.8964, 0.5, 0.9117], ["O", "1b", 0.9158, 0.5, 0.6401]], "relaxed_in": "r²SCAN+U+rVV10 (U = 1 eV on V)", "before_relaxation": {"source": "a calculated one from the Materials Project", "space_group": "Pm", "cell": {"a": 10.063, "b": 3.637, "c": 10.931, "beta": 90.23}, "sites": [["Mg", "1a", 0, 0, 0], ["V", "1a", 0.0765, 0, 0.3834], ["V", "1a", 0.2713, 0, 0.7685], ["V", "1a", 0.5814, 0, 0.681], ["V", "1a", 0.7786, 0, 0.2683], ["V", "1b", 0.0222, 0.5, 0.7668], ["V", "1b", 0.2065, 0.5, 0.1914], ["V", "1b", 0.5237, 0.5, 0.2599], ["V", "1b", 0.7214, 0.5, 0.8733], ["O", "1a", 0.0771, 0, 0.8248], ["O", "1a", 0.1394, 0, 0.5191], ["O", "1a", 0.2109, 0, 0.2521], ["O", "1a", 0.3495, 0, 0.897], ["O", "1a", 0.4046, 0, 0.6558], ["O", "1a", 0.5854, 0, 0.2382], ["O", "1a", 0.6495, 0, 0.5487], ["O", "1a", 0.7184, 0, 0.8184], ["O", "1a", 0.872, 0, 0.143], ["O", "1a", 0.8939, 0, 0.3922], ["O", "1b", 0.0823, 0.5, 0.3325], ["O", "1b", 0.1075, 0.5, 0.062], ["O", "1b", 0.2206, 0.5, 0.7376], ["O", "1b", 0.3896, 0.5, 0.1564], ["O", "1b", 0.4543, 0.5, 0.3925], ["O", "1b", 0.5894, 0.5, 0.7376], ["O", "1b", 0.6456, 0.5, 0.0029], ["O", "1b", 0.73, 0.5, 0.2847], ["O", "1b", 0.8985, 0.5, 0.9118], ["O", "1b", 0.9232, 0.5, 0.6494]]}}, "values": {"formation_energy_eV_per_atom": -2.344, "energy_above_hull_meV_per_atom": 50, "band_gap_eV": 0.0, "states_at_fermi_level_per_eV_per_atom": 0.09, "unenhanced_sommerfeld_coefficient_mJ_per_K2_per_mol_of_atoms": 0.21, "density_g_per_cm3": 3.51, "volume_Å3_per_atom": 12.25, "magnetic_order": "ferromagnetic", "kind_of_order_is_decided_in_this_method": false, "net_moment_μB_per_formula_unit": 2.0, "dimensions_of_bonding": 2, "is_polar": true, "nearest_neighbours_Å": {"V–O": 1.57, "Mg–O": 1.98}, "neighbours": {"Mg": "6 O at 1.98 to 2.25 Å [MgO₆ octahedron, uneven bonds, angles 72 to 111°]", "V1, V3 and V4": "5 O at 1.57 to 2.01 Å [distorted VO₅ square pyramid]", "V2 and V8": "5 O (1 at 1.57 and 4 at 1.79 to 2.04 Å) [distorted VO₅ square pyramid; more O from 2.53 Å]", "V5": "5 O (1 at 1.58 and 4 at 1.95 to 1.99 Å) [VO₅ square pyramid]", "V6 and V7": "5 O at 1.58 to 2.08 Å [distorted VO₅ square pyramid; more O from 2.79 Å]", "O1": "3 V (2 at 1.95 and 1 at 2.04 Å) and 1 Mg at 2.02 Å", "O2, O4, O7, O15, O17 and O20": "1 V at 1.57 to 1.59 Å", "O3, O6, O8, O11, O13 and O16": "3 V at 1.87 to 2.01 Å", "O5, O10 and O14": "2 V at 1.73 to 1.82 Å (122 to 128° apart)", "O9": "1 V at 1.63 Å and 1 Mg at 1.98 Å", "O12": "1 V at 1.68 Å and 2 Mg at 2.17 Å", "O18": "3 V (2 at 1.86 and 1 at 2.08 Å, the nearest two 148° apart)", "O19": "2 V at 1.79 and 1.96 Å (115° apart) and 2 Mg at 2.25 Å"}, "shortest_distances_of_other_pairs_Å": {"V–V": 3.04, "Mg–V": 3.06, "Mg–Mg": 3.56}, "lowest_mixture_of_other_formulas": [{"formula": "V2O5", "space_group": "P4/n", "share_of_atoms": 0.483, "formation_energy_eV_per_atom": -2.272, "structure_is_from": "our own calculations"}, {"formula": "MgV2O6", "space_group": "Pbcn", "share_of_atoms": 0.31, "formation_energy_eV_per_atom": -2.531, "structure_is_from": "the Materials Project"}, {"formula": "VO2", "space_group": "P2_1/c", "share_of_atoms": 0.207, "formation_energy_eV_per_atom": -2.473, "structure_is_from": "our own calculations"}], "energy_above_that_mixture_meV_per_atom": 50}, "notes_on_the_results": {"notes": ["Another state ties with parallel spins, which are shown by convention.", "Through its 6 O, Mg shares edges with 2 Mg and 2 V, and corners with 6 V. Through its 5 O, each V shares edges with 0 to 2 Mg and 2 V, and corners with 0 to 2 Mg and 3 V (V–O–V 115 to 148°).", "The strongest bonds, judged by their lengths, form layers, and the shortest contact between those is V–O at 2.53 Å. The longer bonds between the layers would make it count as three-dimensional if all were about 0.1 Å shorter, so calling it layered says little about how firmly the layers hold.", "The V₂O₅ in the mixture lies 12 meV per atom below a measured form, which is in space group Pmmn (COD 2020756).", "The MgV₂O₆ in the mixture lies 5 meV per atom below a measured form, which is in space group C2/m (COD 1522587).", "No other structure of this formula was found to lie lower.", "The magnetic order is undecided, since the lowest states are too close to rank with confidence.", "Occupations of the d shells' natural orbitals, out of 1 for each spin, with U = 1 eV on V: V1, majority 0.38, 0.36, 0.33, 0.32, 0.24 and minority 0.38, 0.35, 0.32 × 2, 0.19; V2, 0.40, 0.34, 0.33, 0.32, 0.21 in both spins; V3, 0.39, 0.36, 0.33, 0.31, 0.21 in both spins; V4, majority 0.36, 0.35, 0.32 × 2, 0.26 and minority 0.36, 0.35, 0.30 × 2, 0.22. Other sites are left out.", "The electrons with a U may settle in several states, and this is the lowest that a search found in this cell.", "Its Fermi level lies about 0.6 eV above a gap of about 1.5 eV, with 2 electrons between them for every 29 atoms.", "The crystal comes out as a metal with its U, which suits insulators: a U favours moments, and an order of charges or orbitals that would open a gap can be missed."]}, "run_times": {"relaxation_and_ground_state": ["The learned potential PET-OMat, first guess at the structure, which DFT may not use (29 atoms): 11 s on 4 vCPUs (Intel Xeon).", "r²SCAN+U+rVV10 single point, 2 runs (29 atoms, 30 k-points, spin-polarised): 58 s to 1.9 min each on 4 vCPUs (Intel Xeon).", "r²SCAN+U+rVV10 single point, 39 runs: from 15 s (29 atoms, 84 k-points, light settings) to 9.3 min (116 atoms, 96 k-points, spin-polarised) on 16 vCPUs, summing to 51 min.", "r²SCAN+U+rVV10 single point (116 atoms, 96 k-points, spin-polarised): 12 min on 32 vCPUs (AMD EPYC).", "r²SCAN+U+rVV10 search for the lowest filling of the orbitals, 2 runs (29 atoms, 6 k-points, spin-polarised, light settings): 42 to 98 s each on 4 vCPUs.", "r²SCAN+U+rVV10 relaxation, 6 runs: from 1.9 min (58 atoms, 24 k-points, spin-polarised, 9 steps) to 12 min (116 atoms, 3×3×3 k-mesh, spin-polarised, 9 steps) on 16 vCPUs, summing to 31 min.", "r²SCAN+U+rVV10 relaxation (116 atoms, 96 k-points, spin-polarised, 8 steps): 61 min on 32 vCPUs (Intel Xeon).", "r²SCAN+U+rVV10 single point (29 atoms, 20 k-points, spin-polarised, light settings): 14 s on 16 vCPUs (AMD EPYC).", "r²SCAN+U+rVV10 single point with band energies, 2 runs (29 atoms, 384 k-points, spin-polarised): 3.5 min (bands at 201 k-points) and 3.8 min (bands at 31 k-points) on 16 vCPUs.", "Together these used 63 vCPU-hours."]}}